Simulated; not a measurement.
{"formula": "Sr2Bi2O5", "space_group": "P2_1/c", "property": "spin–orbit splittings at the band edges", "method": {"name": "r²SCAN with spin–orbit coupling", "program": "dft", "known_error": "In our tests on 11 semiconductors with no atom heavier than tellurium, r²SCAN's split-off energies were typically 5% under the measured ones (in Carrier and Wei, arXiv:cond-mat/0403409), while its gaps are usually too narrow, and its spin splittings have had only one test against measurement (Sakano et al., arXiv:1205.3005)."}, "notes": ["The bands, and so the gap, were made self-consistent with spin–orbit coupling, with no atom moved.", "The crystal has an inversion, which with time reversal keeps every level twofold, so no band's spins are split.", "Coordinates of k are in the reciprocal axes of the conventional cell.", "The remaining notes are on the crystal's structure and ground state.", "With spin–orbit coupling a gap in r²SCAN is usually too narrow, so it needn't be nearer the real one than the gap without."], "caution": "The crystal's structure or ground state is in some doubt; see the notes after the results.", "structure": {"cell": {"a": 7.175, "b": 7.034, "c": 6.306, "beta": 103.94}, "sites": [["Sr", "4e", 0.3773, 0.0754, 0.2117], ["Bi", "4e", 0.1217, 0.6197, 0.2318], ["O", "2a", 0, 0, 0], ["O", "4e", 0.3064, 0.7007, 0.9542], ["O", "4e", 0.3214, 0.097, 0.7995]], "relaxed_in": "r²SCAN", "starting_structure": "a guess, made by putting other elements into another crystal's structure, and relaxing or resizing it with learned potentials"}, "values": {"r²SCAN_gap_without_the_coupling_eV": 2.52, "r²SCAN_gap_with_the_coupling_eV": 2.36, "valence_top_at": "Γ", "conduction_bottom_at": "zone-boundary point k = (0.5, 0, 0)", "valence_spin_splitting_meV": 0, "valence_spin_splitting_coefficient_α_eV_Å": 0, "conduction_spin_splitting_meV": 0, "conduction_spin_splitting_coefficient_α_eV_Å": 0}, "ground_state": {"method": "r²SCAN", "program": "dft", "energy_above_hull_meV_per_atom": 16, "magnetic_order": "none"}, "notes_on_the_results": {"notes": ["Without the coupling, neither edge is a threefold level that lies clear of the other bands, so no split-off energy is given.", "The remaining notes are on the crystal's structure and ground state.", "The crystal lies 16 meV per atom above another structure of this formula, one from the Materials Project in space group Pnma.", "Without spin–orbit coupling, a wide gap in r²SCAN of an oxide of Bi is typically within about 10% of the measured edge of absorption."]}, "run_times": {"this_property": ["r²SCAN+SOC single point with band energies (18 atoms, 36 k-points, with a search for the band edges over many further k-points): 23 s on 16 vCPUs (AMD EPYC)."]}}